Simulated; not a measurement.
{"formula": "YPd2Zn4", "space_group": "P4_2/mnm", "property": "relaxed structure and formation energy", "method": {"name": "r²SCAN", "program": "dft", "known_error": "On alloys and other crystals with few anions or none in our tests, it missed measured formation enthalpies by 0.05 eV per atom and volumes by 1.5% on average. Its competing phases and elements may have used any of our builds. Put on one zero, their energies agreed within 0.13 meV per atom in nine of ten, but about one magnetic run in fifty ended in another state."}, "notes": ["A learned potential took the relaxation's first steps, and DFT finished it. No distortion of lower symmetry was looked for, except any that an order of spins or orbitals brings, so the crystal may be unstable against one.", "The hull is built from a list of measured and predicted phases of these elements, in the same method. Most of those were relaxed by a learned potential and then loosely by DFT, which in a few left the potential's cell as it was.", "In our tests the cohesive energies of 22 transition metals missed by 0.4 eV per atom on average, and a compound carries its elements' errors in proportion.", "The states at the Fermi level are averaged over about 0.1 eV.", "The formation energy is relative to hcp Y (ferromagnetic in r²SCAN, unlike the real metal; the moments lower that metal by about 40 meV per Y atom), fcc Pd (ferromagnetic in r²SCAN, unlike the real metal; the moments lower that metal by about 10 meV per Pd atom) and hcp Zn.", "Our list of phases has no other structure of this formula, so none was compared."], "values": {"formation_energy_eV_per_atom": -0.564, "energy_above_hull_meV_per_atom": 30, "cohesive_energy_eV_per_atom": 3.17, "band_gap_eV": 0.0, "states_at_fermi_level_per_eV_per_atom": 0.34, "unenhanced_sommerfeld_coefficient_mJ_per_K2_per_mol_of_atoms": 0.79, "density_g_per_cm3": 8.05, "volume_Å3_per_atom": 16.59, "magnetic_order": "none", "dimensions_of_bonding": 3, "is_polar": false, "nearest_neighbours_Å": {"Pd–Zn": 2.55, "Y–Pd": 2.93}, "neighbours": {"Y": "6 Pd (2 at 2.93 and 4 at 3.12 Å) and 12 Zn (4 at 3.14 and 8 at 3.46 Å)", "Pd": "6 Zn (2 at 2.55 and 4 at 2.58 Å) and 3 Y (1 at 2.93 and 2 at 3.12 Å)", "Zn": "3 Pd (1 at 2.55 and 2 at 2.58 Å), 6 Zn (1 at 2.59, 1 at 2.67 and 4 at 2.81 Å) and 3 Y (1 at 3.14 and 2 at 3.46 Å) [1 more Pd at 3.26 Å]"}, "lowest_mixture_of_other_formulas": [{"formula": "YPd2Zn3", "space_group": "P6/mmm", "share_of_atoms": 0.783, "formation_energy_eV_per_atom": -0.668, "structure_is_by_analogy": true}, {"formula": "Y2Zn17", "space_group": "R-3m", "share_of_atoms": 0.118, "formation_energy_eV_per_atom": -0.283, "structure_is_from": "the Materials Project"}, {"formula": "PdZn3", "space_group": "I4/mmm", "share_of_atoms": 0.099, "formation_energy_eV_per_atom": -0.376, "structure_is_from": "the Materials Project"}], "energy_above_that_mixture_meV_per_atom": 30}, "structure": {"cell": {"a": 7.373, "c": 4.273}, "sites": [["Y", "2a", 0, 0, 0], ["Pd", "4f", 0.2814, 0.2814, 0], ["Zn", "8i", 0.1444, 0.5995, 0]], "relaxed_in": "r²SCAN", "before_relaxation": {"source": "a calculated one from the Alexandria database", "space_group": "P4_2/mnm", "cell": {"a": 7.508, "c": 4.274}, "sites": [["Y", "2a", 0, 0, 0], ["Pd", "4f", 0.2842, 0.2842, 0], ["Zn", "8i", 0.146, 0.5992, 0]]}}, "notes_on_the_results": {"notes": ["No lower state came from starting with parallel spins."]}, "run_times": {"relaxation_and_ground_state": ["The learned potential PET-MAD, first guess at the structure, which DFT may not use (14 atoms): 12 s on 4 vCPUs (AMD EPYC).", "r²SCAN single point, 5 runs (14 atoms): from 11 s (54 k-points, spin-polarised) to 21 s (128 k-points, spin-polarised, light settings) on 4 vCPUs (AMD EPYC), summing to 79 s.", "r²SCAN relaxation (14 atoms, 160 k-points, 5 steps): 10 s on 16 vCPUs (AMD EPYC).", "r²SCAN single point with band energies (14 atoms, 192 k-points, bands at 118 k-points): 16 s on 16 vCPUs (AMD EPYC).", "Together these used 13 vCPU-minutes."]}}